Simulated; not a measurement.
{"formula": "La3Rh2In3", "space_group": "C2/m", "property": "optical response and colour of a metal", "method": {"name": "r²SCAN", "program": "dft", "known_error": "In our tests on 21 metals, its reflectance near 633 nm missed the measured one by 4 percentage points in the median, but by 19 to 28 in copper, TiN and AuAl₂, and in an earlier test by 38 in VN."}, "notes": ["The spectrum is that of independent particles, without local fields or spin–orbit coupling. The free electrons' damping isn't calculated, but taken as 0.1 eV. The transitions between bands are smeared by 0.1 eV, and their lifetimes, which would smooth peaks and dips, are left out.", "A reflectance is a flat surface's at normal incidence, and the colour is that of its mirror reflection in daylight. They and ε are means over polarisations. The film is free-standing and has that mean ε, and the sunlight is AM1.5G. The sphere is far smaller than the wavelength, and a value for a range is a mean over photon energy.", "r²SCAN misplaces the f levels of La, so the transitions from or to them are unreliable.", "The lowest plasmon is taken as the first energy at which ε₁ rises through zero with an ε₂ under 2, or under 5 if that zero is sharp. The strongest peak of energy loss can lie far higher. Over 8 eV ε₁ often grazes zero, so the plasmon can be many eV wide, and another zero could have counted. Its energy hasn't been tested against measurement."], "structure": {"cell": {"a": 16.861, "b": 4.851, "c": 5.175, "beta": 99.12}, "sites": [["La", "2a", 0, 0, 0], ["La", "4i", 0.1671, 0, 0.577], ["Rh", "4i", 0.2105, 0, 0.1069], ["In", "2d", 0, 0.5, 0.5], ["In", "4i", 0.3626, 0, 0.9492]], "relaxed_in": "r²SCAN", "starting_structure": "a calculated one from the Open Quantum Materials Database"}, "values": {"unscreened_plasma_energy_of_free_electrons_eV": 2.85, "least_unscreened_plasma_energy_over_polarisations_eV": 2.4, "polarisation_of_plasmon_and_onset": "in the direction in which the crystal conducts best", "lowest_plasmon_eV": 12.04, "interband_onset_eV": null, "reflectance_percent": {"450 nm": 44, "550 nm": 53, "633 nm": 55, "650 nm": 54}, "permittivity_at_633_nm": {"ε1": -1.7, "ε2": 20}, "interband_ε2": {"0.5 eV": 52, "0.75 eV": 45, "1 eV": 37, "1.25 eV": 28, "1.5 eV": 23, "2 eV": 20, "3 eV": 13, "5 eV": 8.1}, "plasmonic_quality_−ε1/ε2_at_633_nm": 0.08, "colour_CIELAB": {"L*": 78, "a*": 0, "b*": 8, "C*": 8}, "sunlight_absorbed_by_an_opaque_piece_percent": 44, "daylight_through_a_10_nm_film_percent": 27, "width_of_hyperbolic_range_eV": 0.0, "absorption_of_a_small_sphere_in_water_um2_per_um3": {"400 to 700 nm": 18, "700 to 1350 nm": 5.7}, "mean_interband_ε2_from_800_to_2500_nm": 36}, "ground_state": {"method": "r²SCAN", "program": "dft", "energy_above_hull_meV_per_atom": 0, "magnetic_order": "none"}, "notes_on_the_results": {"notes": ["The free electrons' plasma energy is 2.85 eV (3.3 at 35° from a, 2.7 at 45° from c and 2.4 along b). The plasmon is given for light polarised in the direction in which the crystal conducts best. That polarisation's ε₁ first rises through zero at 1.51 eV, but with an ε₂ of 25 that is too damped to count as a plasmon. The lowest zero that is sharp, or has little loss, is the plasmon at 12.04 eV.", "For light polarised in the direction in which the crystal conducts best, the ε₂ of the transitions between bands is already over 1 at 0.3 eV, the lowest energy that is looked at, so no onset is given. A clear window, in which it stays under 1 just above the plasmon, is looked for only where the plasmon lies under 5 eV.", "At 633 nm, by axis, ε is −5.5 + 26i at 32° from c, −0.88 + 18i at 41° from a and 1.4 + 17i along b. Depending on the polarisation, the reflectance runs from 49 to 62%, a contrast of 13 points.", "The absorption of a small sphere of it in water has no strong, clear peak between 0.5 and 5 eV, but rises to 67 μm² per μm³ by 5 eV. The sphere's plasmon needs ε₁ near −3.5 and a small ε₂.", "From 0.39 eV to 2.07 eV, ε₁ is negative for one polarisation and positive for another, and that is the widest of several such stretches. But to count as hyperbolic it has to be larger in size than ε₂ in both, and no such range is 0.05 eV wide. Within that stretch it comes nearest at 0.57 eV, where ε is −16 + 60i at 4° from a and 14 + 49i nearly perpendicular to the ab plane."]}, "run_times": {"this_property": ["r²SCAN single point with independent-particle optics (8 atoms, 288 k-points, 104 empty bands): 71 min on 4 vCPUs (AMD EPYC)."]}}